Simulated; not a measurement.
{"film": "amorphous In–Ga–Zn oxide (In:Ga:Zn = 1:1:2)", "defect": "one added H", "method": "Plane-wave PAW DFT in our DFT code, at the one k-point (¼, ¼, ¼) and at the film's own fixed lattice. r²SCAN found the structures, with the middle of a smooth cutoff at 330 eV in the searches and then at 540 eV. HSE06, DD-PBE0 and HISS are single points at those structures, at 510 eV. DD-PBE0 has 1/ε∞ = 0.28 of exact exchange, by the film's calculated ε∞, and HISS is a double range-separated hybrid. An even number of electrons was relaxed without spin, and then tested for a lower magnetic state in r²SCAN, but in the hybrids only at saddles with a narrow gap. \"HSE06, relaxed\" is no single point, but has each structure converged again in HSE06. At each charge DFT relaxed starting structures about the site, and for a full shell that stayed there a learned potential proposed more. The lowest form at the site was taken, which needn't be the lowest in the cell. Where hops were searched, it then settled, step by step, into any lower minimum that it reaches with its electrons kept, either over less than 0.2 eV or, if that minimum is no hop away, by a way no higher than its lowest hop. Values are for the settled form unless they say otherwise. H was searched throughout one sphere, of radius 3.5 Å about an O, so its forms lie at different places. At +1 it's a hydroxyl. At −1 it was searched as H⁻ on metal, and separately as a hydroxyl beside two electrons that metals trap within 4.2 Å of the H, and a level takes the lower of those in each method unless it says otherwise. That second search mostly began by drawing two metals together as the O between them made way. It had no learned potential, hops or settling, so how fast its form arises is unknown, and charge 0 wasn't started from it. A formation energy has the Fermi level at the conduction edge, counts O from ½O₂ and H from ½H₂ at rest, and has Kumagai and Oba's correction for a charge's images. A level (q/q′) is the Fermi level at which those charges tie. Levels are counted from the same method's conduction edge in the perfect cell, with its atoms at rest, so a negative one is in the gap and a positive one in the band. A hop moves an O or H by over 1.5 Å to another site, or changes what an H is bonded to. It keeps any trapped electrons at every minimum and saddle on its way, and in r²SCAN has a barrier back of at least 0.15 eV. Its barrier is r²SCAN's highest saddle over the start, with no zero-point energy or correction for images. Where it has several, those within 0.1 eV of that one were tested too, and some lower ones, as where its prefactor is large. Its rate adds the waiting time over any of them that lengthens the wait by a quarter or more in some method. An untested one may still be the slowest. A rate is along that one way, and counts no time in any minimum but the start. A hop's end may fall further. A single hop may be undone, so these aren't the activation energies of diffusion. Rates are from harmonic transition-state theory with quantum modes and no thermal expansion, times Skodje and Truhlar's tunnelling factor for a parabolic barrier. A prefactor is one saddle's rate divided by exp(−barrier/kT), so it includes the zero-point energy, which the barrier leaves out. Every method's rate has r²SCAN's prefactor, in which any other mode within 15 cm⁻¹ of zero counts as 15. A site that has no such form, as one that traps nothing, has no value. A hop is a site's lowest of its sort in r²SCAN, even where the defect would sooner ionise. A site has no value where none of that sort was converged, and may have none where its search suggests a lower one, so those that have one needn't be typical. Nor has it one in a method in which the hop is shallow, with a filled level at its start or a counted saddle over the conduction edge or within 0.3 eV of it. Two sites of a cell that give the same values, as where they lead to one form, count once. Each quantity is over the sites that have it in all the methods shown, and a method that lacks over a fifth of its sites isn't shown. Sites are grouped by the metals about the vacant site, the hydroxyl's O or the hydride, and for a level about the O that was taken out.", "film's_making": "The film is modelled by 8 cubic, periodic and stoichiometric cells of 162 atoms, with no surface and no hydrogen of their own. A learned potential cooled each from a melt, at 30 K/ps from 1,900 to 700 K, at no pressure. Most compositions were cooled more slowly, but those like this one then tend to crystallise. r²SCAN relaxed the cells to zero pressure, though a cube keeps a shear stress of about 1 GPa, and aged them: it put a vacancy (neutral, and +2) or a proton at each O, or a hydride beside each metal atom, relaxed, undid that and relaxed again, and kept any form that was over 0.04 eV lower with no O–O or metal–metal bond. A wider search can still find lower ones. A sputtered or ALD film isn't made so, and its structure may differ.", "known_errors": {"levels": "At 34 sites r²SCAN's search was repeated with twice the effort and another seed. Of their 60 forms, 49 kept their energy within 0.05 eV. Seven came out lower, by up to 0.4 eV (about 30% of r²SCAN's gap), and four higher, by up to 0.75. Forms in five compositions were relaxed again in cells eight times as large, in r²SCAN at the lower cutoff and with no new search. Some bare vacancies then gave their electrons to the band, and fell by 0.4 to 1.5 eV (30% of r²SCAN's gap or more), so the small cell can hold forms that a film wouldn't. They were all three neutral ones whose filled level lay within 0.3 eV of the conduction edge, three of 13 from there to 0.7, and seven of nine at +1 within 0.6, but none of 13 deeper forms. With electrons kept at the defect, 39 levels moved by 0.05 eV (root mean square; 4% of that gap), and 81 formation energies by 0.06, but 20 others, in which more than five atoms move over 0.5 Å, by 0.18 (15%). At the same structures, 16 r²SCAN levels differed in VASP by 0.04 eV, and 40 formation energies by 0.07 (root mean squares; 3 and 5% of the gap). From each method's conduction edge, 29 levels lay on average 0.57 eV higher in r²SCAN than in the RPA with G₀W₀'s edge, and 0.40 higher in HSE06 (19 and 14% of G₀W₀'s gap). DD-PBE0's and HISS's differed from the RPA's by 2 and 5% of it (root mean squares), though their gaps are 17% wider. Those tests were made before the hydroxyl was searched at −1. With about twice the starts its energy stayed within 0.05 eV at 17 of 24 sites, fell at six, by up to 0.3 eV (about 25% of r²SCAN's gap), and rose at one, by 0.4. A site then also starts from the whole cell's other minima, which lowered about one in eight, by a median of 0.3 eV and up to 1.2. Others may be missed by as much. In cells eight times as large, 20 forms with two electrons trapped beside one H were relaxed again too. Five of the nine whose filled level lay over r²SCAN's conduction edge or within 0.3 eV of it gave them to the band, but none of 11 deeper ones. With their electrons kept, their levels moved by 0.05 eV (root mean square; 3% of r²SCAN's gap). With the hydroxyl, 13 r²SCAN levels differed in VASP by 0.02 eV (2% of the gap), and 11 lay on average 0.57 eV over the RPA's, HSE06's 0.36 over, DD-PBE0's 0.04 under and HISS's 0.06 over (19, 12, 1 and 2% of G₀W₀'s gap). The correction for images puts its whole charge at the H, which by a model of two point charges lowers its level by about 0.02 eV.", "hops": "At 34 sites r²SCAN's search was repeated with twice the effort and another seed. Of their 50 lowest barriers, 37 stayed within 0.05 eV. The rest moved by a median of 24%, and three several-fold, mostly as the defect began in another form. At the full cutoff and with opposite finite differences, 12 hops' r²SCAN prefactors moved by 0.08 of a decade (root mean square; 20%), but the harmonic approximation itself wasn't tested. Converged again in cells eight times as large, in r²SCAN at the lower cutoff, 61 barriers moved by 0.10 eV (root mean square; 12% of their mean), and most where the defect rearranges the film widely. Nine more had saddles whose filled level lay over r²SCAN's conduction edge or within 0.3 eV of it, and at least four of those ionised. Even with their electrons kept at the defect, the nine fell by 25% on average (17% in HSE06 at those structures), and two by over 75%. At the same structures, 31 r²SCAN barriers differed in VASP by 0.05 eV (root mean square; 6%). Against the RPA at the same structures, 36 barriers of defects with H were on average 12% lower in r²SCAN, and 7 to 8% in HSE06 and DD-PBE0, while HISS's scattered by 12%. For 24 of bare vacancies, the root mean square difference was 5% in HSE06 and DD-PBE0, 10% in r²SCAN and 14% in HISS. "}, "lab_check": {"levels": "We found no measured thermodynamic level or formation energy of this defect in an amorphous film, so those and their trends with composition are unchecked. r²SCAN and HSE06 make H a shallow donor in crystalline ZnO, In₂O₃ and β-Ga₂O₃, as H or muonium is observed to be, while DD-PBE0 and HISS put its (+1/−1) level 0.3 eV under β-Ga₂O₃'s conduction edge. In dense amorphous InGaZnO₄ each method makes the lowest H⁺ stabler than the lowest H⁻ up to the conduction edge, in all eight cells, and in HSE06 no neutral atom was stable at any of 58 sites, as measured carriers and muons imply. A hydroxyl beside two trapped electrons, which was searched after that check, is stabler than the cell's lowest H⁺ at the edge in one of them in DD-PBE0 and HISS, and in none in r²SCAN or HSE06. With no bar set, H⁻'s filled level there (at the 50 or so sites where it stood out from the valence band) was on average 27% shallower in HSE06 than a measured state that grows with H but may be OH's, and 3 to 6% deeper in HISS and DD-PBE0. Five of hydrogen's harmonic wavenumbers in crystalline ZnO and In₂O₃ were 5.3% from measured ones in r²SCAN (root mean square, with the stretches' anharmonicity taken out), which just misses our bar of 5%. HSE06's gap of amorphous InGaZnO₄ is 21% under measured ones, and DD-PBE0's and HISS's are 8 to 9% over.", "hops": "We found no measurement of single hops in a film, or of H⁻'s, so only H⁺'s long-range diffusion was tested. For H⁺ in crystalline In₂O₃, HSE06's diffusivity at 450 °C was 6 times the measured one, within our bar of 30 times, but its activation energy was 44% (0.21 eV) too high, which misses our bar of 25%. In amorphous InGaZnO₄, HSE06's diffusivity (a geometric mean of eight cells) was off from four measured ones by a factor of 12 (from the logarithms' root mean square), within the bar of 30, being about 12 times too low at 100 °C and 19 times too high at 400. Its activation energy was 54% (0.44 eV) over the slope through those four, which misses the bar of 25%, and the other methods' were 46 to 68% over. The search was widened after the first comparison, in which HSE06 had a factor of 14 and 61%. The four are from one study, by way of a later paper's figure, of films rich in H whose ratio we took to be 1:1:1, and don't lie on one line: deuterium's slope up to 200 °C is 0.89 eV, and H's from 300 °C is 1.29. In crystalline ZnO, where we set no bar as measured slopes disagree, HSE06's diffusivity at 300 °C was about 85 times two measured ones, which traps may lower. Models of films' anneals and transistors' drift that were built on like calculations have missed their tests against measurements."}, "density_g/cm³": 5.67, "sites": "32 in 8 cells, each chosen at random, apart from its cell's others", "of_which_are_in_a_lower_form_of_their_cell,_to_which_the_defect_led,_and_needn't_be_typical": 1, "mean_gap_eV": {"r²SCAN": 1.36, "HSE06": 2.49, "DD-PBE0": 3.48, "HISS": 3.4, "HSE06, relaxed": 2.54}, "sites_that_trap_no_further_electrons_in_r²SCAN,_which_alone_searched_them": 0, "other_sites_by_their_stable_charge_at_the_conduction_edge,_before_any_hop": {"r²SCAN": {"+1": 32}, "HSE06": {"+1": 32}, "DD-PBE0": {"+1": 25, "−1": 7}, "HISS": {"+1": 29, "−1": 3}, "HSE06, relaxed": {"+1": 31}}, "sites_whose_lowest_way_out_found_in_r²SCAN_is_to_ionise,_by_charge": {"−1": 4}, "the level (+1/−1) from the conduction edge, in eV": {"sites": 31, "mean": {"r²SCAN": 0.82, "HSE06": 0.63, "DD-PBE0": 0.23, "HISS": 0.36, "HSE06, relaxed": 0.59}, "standard_deviation": {"r²SCAN": 0.23, "HSE06": 0.25, "DD-PBE0": 0.26, "HISS": 0.27, "HSE06, relaxed": 0.25}, "least": {"r²SCAN": 0.38, "HSE06": 0.19, "DD-PBE0": -0.21, "HISS": -0.09, "HSE06, relaxed": 0.16}, "most": {"r²SCAN": 1.3, "HSE06": 1.15, "DD-PBE0": 0.76, "HISS": 0.91, "HSE06, relaxed": 1.09}, "note": "At 14 of those 31 sites it rests on a form that is shallow in r²SCAN, with a filled level over the conduction edge or within 0.3 eV of it, and half or more of such forms ionised in a larger cell."}, "the level (+1/−1) from the conduction edge once each charge has made the most downhill of its lowest few hops, if any, in eV": {"sites": 31, "mean": {"r²SCAN": 0.84, "HSE06": 0.65, "DD-PBE0": 0.25, "HISS": 0.38, "HSE06, relaxed": 0.61}, "standard_deviation": {"r²SCAN": 0.23, "HSE06": 0.25, "DD-PBE0": 0.25, "HISS": 0.27, "HSE06, relaxed": 0.25}, "least": {"r²SCAN": 0.43, "HSE06": 0.19, "DD-PBE0": -0.21, "HISS": -0.09, "HSE06, relaxed": 0.16}, "most": {"r²SCAN": 1.3, "HSE06": 1.15, "DD-PBE0": 0.76, "HISS": 0.91, "HSE06, relaxed": 1.09}, "note": "At 14 of those 31 sites it rests on a form that is shallow in r²SCAN, with a filled level over the conduction edge or within 0.3 eV of it, and half or more of such forms ionised in a larger cell."}, "the formation energy at charge +1, in eV": {"sites": 32, "mean": {"r²SCAN": -0.93, "HSE06": -0.74, "DD-PBE0": -0.34, "HISS": -0.42, "HSE06, relaxed": -0.71}, "standard_deviation": {"r²SCAN": 0.22, "HSE06": 0.24, "DD-PBE0": 0.24, "HISS": 0.25, "HSE06, relaxed": 0.23}, "least": {"r²SCAN": -1.35, "HSE06": -1.21, "DD-PBE0": -0.81, "HISS": -0.94, "HSE06, relaxed": -1.17}, "most": {"r²SCAN": -0.48, "HSE06": -0.26, "DD-PBE0": 0.16, "HISS": 0.11, "HSE06, relaxed": -0.23}, "HSE06's_mean_by_the_metals": {"GaZn": "-0.77 at 3 sites", "In2Zn": "-0.65 at 6 sites", "InGa": "-0.80 at 3 sites", "InGaZn": "-0.63 at 3 sites", "InZn2": "-0.74 at 9 sites", "Zn3": "-0.82 at 3 sites"}}, "the formation energy at charge −1, in eV": {"sites": 31, "mean": {"r²SCAN": 0.71, "HSE06": 0.52, "DD-PBE0": 0.13, "HISS": 0.31, "HSE06, relaxed": 0.48}, "standard_deviation": {"r²SCAN": 0.39, "HSE06": 0.42, "DD-PBE0": 0.42, "HISS": 0.42, "HSE06, relaxed": 0.42}, "least": {"r²SCAN": -0.06, "HSE06": -0.21, "DD-PBE0": -0.58, "HISS": -0.35, "HSE06, relaxed": -0.25}, "most": {"r²SCAN": 1.54, "HSE06": 1.38, "DD-PBE0": 1.01, "HISS": 1.08, "HSE06, relaxed": 1.35}, "note": "At 14 of those 31 sites it rests on a form that is shallow in r²SCAN, with a filled level over the conduction edge or within 0.3 eV of it, and half or more of such forms ionised in a larger cell."}, "the highest filled Kohn–Sham level with over 8% on H, where that is near or over the valence edge, at charge −1, from the conduction edge, in eV": {"sites": 26, "mean": {"HSE06": -1.99, "DD-PBE0": -2.95, "HISS": -2.79, "HSE06, relaxed": -2.03}, "standard_deviation": {"HSE06": 0.22, "DD-PBE0": 0.23, "HISS": 0.26, "HSE06, relaxed": 0.22}, "least": {"HSE06": -2.32, "DD-PBE0": -3.3, "HISS": -3.18, "HSE06, relaxed": -2.36}, "most": {"HSE06": -1.6, "DD-PBE0": -2.54, "HISS": -2.33, "HSE06, relaxed": -1.66}, "HSE06's_mean_by_the_metals": {"GaZn": "-2.00 at 6 sites", "InZn": "-1.97 at 8 sites", "Zn2": "-1.94 at 6 sites"}, "note": "It leaves out any site whose level is buried in the valence band in one of these methods, and so may be too shallow."}, "the trapped electrons' Kohn–Sham level, where it's the highest filled one, at charge −1, from the conduction edge, in eV": {"sites": 31, "mean": {"r²SCAN": -0.25, "HSE06": -0.82, "DD-PBE0": -1.67, "HISS": -1.27, "HSE06, relaxed": -0.93}, "standard_deviation": {"r²SCAN": 0.29, "HSE06": 0.4, "DD-PBE0": 0.44, "HISS": 0.5, "HSE06, relaxed": 0.3}, "least": {"r²SCAN": -0.71, "HSE06": -1.44, "DD-PBE0": -2.35, "HISS": -2.05, "HSE06, relaxed": -1.44}, "most": {"r²SCAN": 0.32, "HSE06": 0.0, "DD-PBE0": -0.75, "HISS": -0.2, "HSE06, relaxed": -0.36}, "note": "It leaves out any site whose level is buried in the valence band in one of these methods, and so may be too shallow. At 17 of those 31 sites it rests on a form that is shallow in r²SCAN, with a filled level over the conduction edge or within 0.3 eV of it, and half or more of such forms ionised in a larger cell."}, "the level (+1/−1) from the conduction edge with H⁻ alone at −1, in eV": {"sites": 32, "mean": {"r²SCAN": 1.04, "HSE06": 0.86, "DD-PBE0": 0.45, "HISS": 0.52, "HSE06, relaxed": 0.83}, "standard_deviation": {"r²SCAN": 0.18, "HSE06": 0.2, "DD-PBE0": 0.2, "HISS": 0.22, "HSE06, relaxed": 0.19}, "least": {"r²SCAN": 0.68, "HSE06": 0.46, "DD-PBE0": 0.04, "HISS": 0.1, "HSE06, relaxed": 0.43}, "most": {"r²SCAN": 1.42, "HSE06": 1.27, "DD-PBE0": 0.86, "HISS": 0.94, "HSE06, relaxed": 1.23}}, "the formation energy at charge −1 with H⁻ alone, in eV": {"sites": 32, "mean": {"r²SCAN": 1.14, "HSE06": 0.98, "DD-PBE0": 0.56, "HISS": 0.62, "HSE06, relaxed": 0.95}, "standard_deviation": {"r²SCAN": 0.26, "HSE06": 0.28, "DD-PBE0": 0.28, "HISS": 0.31, "HSE06, relaxed": 0.28}, "least": {"r²SCAN": 0.75, "HSE06": 0.55, "DD-PBE0": 0.12, "HISS": 0.1, "HSE06, relaxed": 0.51}, "most": {"r²SCAN": 1.7, "HSE06": 1.59, "DD-PBE0": 1.17, "HISS": 1.24, "HSE06, relaxed": 1.56}, "HSE06's_mean_by_the_metals": {"GaZn": "1.08 at 8 sites", "InGa": "1.10 at 4 sites", "InZn": "0.97 at 10 sites", "Zn2": "0.88 at 6 sites"}}, "the energy at charge −1 of the hydroxyl beside trapped electrons, over H⁻'s, in eV": {"sites": 31, "mean": {"r²SCAN": -0.44, "HSE06": -0.46, "DD-PBE0": -0.42, "HISS": -0.25, "HSE06, relaxed": -0.48}, "standard_deviation": {"r²SCAN": 0.32, "HSE06": 0.35, "DD-PBE0": 0.36, "HISS": 0.41, "HSE06, relaxed": 0.35}, "least": {"r²SCAN": -1.41, "HSE06": -1.5, "DD-PBE0": -1.47, "HISS": -1.4, "HSE06, relaxed": -1.51}, "most": {"r²SCAN": 0.11, "HSE06": 0.18, "DD-PBE0": 0.28, "HISS": 0.57, "HSE06, relaxed": 0.16}, "note": "At 17 of those 31 sites it rests on a form that is shallow in r²SCAN, with a filled level over the conduction edge or within 0.3 eV of it, and half or more of such forms ionised in a larger cell."}, "the barrier of the lowest hop found at charge +1 (the proton moves to another O), in eV": {"sites": 28, "mean": {"r²SCAN": 0.66, "HSE06": 0.68, "DD-PBE0": 0.7, "HISS": 0.75, "HSE06, relaxed": 0.68}, "standard_deviation": {"r²SCAN": 0.23, "HSE06": 0.24, "DD-PBE0": 0.24, "HISS": 0.25, "HSE06, relaxed": 0.24}, "least": {"r²SCAN": 0.23, "HSE06": 0.23, "DD-PBE0": 0.24, "HISS": 0.28, "HSE06, relaxed": 0.23}, "most": {"r²SCAN": 1.19, "HSE06": 1.29, "DD-PBE0": 1.33, "HISS": 1.48, "HSE06, relaxed": 1.28}, "HSE06's_mean_by_the_metals": {"In2Zn": "0.63 at 6 sites", "InGaZn": "0.59 at 3 sites", "InZn2": "0.74 at 7 sites", "Zn3": "0.65 at 3 sites"}}, "log10 of the rate per second of the lowest hop found at charge +1 (the proton moves to another O), at 100 °C": {"sites": 27, "mean": {"r²SCAN": 5.2, "HSE06": 4.9, "DD-PBE0": 4.7, "HISS": 4.0, "HSE06, relaxed": 4.9}, "standard_deviation": {"r²SCAN": 3.2, "HSE06": 3.3, "DD-PBE0": 3.2, "HISS": 3.3, "HSE06, relaxed": 3.3}}, "log10 of the rate per second of the lowest hop found at charge +1 (the proton moves to another O), at 250 °C": {"sites": 27, "mean": {"r²SCAN": 7.4, "HSE06": 7.2, "DD-PBE0": 7.1, "HISS": 6.6, "HSE06, relaxed": 7.2}, "standard_deviation": {"r²SCAN": 2.3, "HSE06": 2.3, "DD-PBE0": 2.3, "HISS": 2.3, "HSE06, relaxed": 2.3}}, "log10 of the rate per second of the lowest hop found at charge +1 (the proton moves to another O), at 400 °C": {"sites": 27, "mean": {"r²SCAN": 8.7, "HSE06": 8.5, "DD-PBE0": 8.4, "HISS": 8.0, "HSE06, relaxed": 8.5}, "standard_deviation": {"r²SCAN": 1.7, "HSE06": 1.8, "DD-PBE0": 1.7, "HISS": 1.7, "HSE06, relaxed": 1.8}, "note": "At 1 of the 32 sites the hop is too fast for the theory in some method, and the mean takes its formula's rate all the same, up to kT/h."}, "the barrier of the lowest hop found at charge −1 (H moves among the metals), in eV": {"sites": 30, "mean": {"r²SCAN": 0.75, "HSE06": 0.78, "DD-PBE0": 0.8, "HISS": 0.86, "HSE06, relaxed": 0.79}, "standard_deviation": {"r²SCAN": 0.32, "HSE06": 0.34, "DD-PBE0": 0.35, "HISS": 0.41, "HSE06, relaxed": 0.34}, "least": {"r²SCAN": 0.25, "HSE06": 0.23, "DD-PBE0": 0.23, "HISS": 0.21, "HSE06, relaxed": 0.23}, "most": {"r²SCAN": 1.52, "HSE06": 1.68, "DD-PBE0": 1.75, "HISS": 2.05, "HSE06, relaxed": 1.69}, "HSE06's_mean_by_the_metals": {"GaZn": "0.66 at 8 sites", "InGa": "0.62 at 3 sites", "InZn": "0.80 at 9 sites", "Zn2": "0.86 at 6 sites"}, "note": "In r²SCAN the defect would probably ionise first at 3 of them."}, "log10 of the rate per second of the lowest hop found at charge −1 (H moves among the metals), at 100 °C": {"sites": 30, "mean": {"r²SCAN": 3.3, "HSE06": 2.8, "DD-PBE0": 2.6, "HISS": 1.7, "HSE06, relaxed": 2.7}, "standard_deviation": {"r²SCAN": 4.4, "HSE06": 4.5, "DD-PBE0": 4.6, "HISS": 5.3, "HSE06, relaxed": 4.5}}, "log10 of the rate per second of the lowest hop found at charge −1 (H moves among the metals), at 250 °C": {"sites": 30, "mean": {"r²SCAN": 6.1, "HSE06": 5.7, "DD-PBE0": 5.6, "HISS": 5.0, "HSE06, relaxed": 5.7}, "standard_deviation": {"r²SCAN": 3.2, "HSE06": 3.2, "DD-PBE0": 3.3, "HISS": 3.8, "HSE06, relaxed": 3.3}}, "log10 of the rate per second of the lowest hop found at charge −1 (H moves among the metals), at 400 °C": {"sites": 30, "mean": {"r²SCAN": 7.7, "HSE06": 7.4, "DD-PBE0": 7.3, "HISS": 6.8, "HSE06, relaxed": 7.4}, "standard_deviation": {"r²SCAN": 2.5, "HSE06": 2.5, "DD-PBE0": 2.6, "HISS": 2.9, "HSE06, relaxed": 2.5}}, "the barrier of the lowest hop found at charge −1 (from H on metal to a hydroxyl), in eV": {"sites": 10, "mean": {"HSE06": 1.27, "DD-PBE0": 1.31, "HISS": 1.47, "HSE06, relaxed": 1.26}, "standard_deviation": {"HSE06": 0.34, "DD-PBE0": 0.35, "HISS": 0.38, "HSE06, relaxed": 0.33}, "least": {"HSE06": 0.58, "DD-PBE0": 0.6, "HISS": 0.66, "HSE06, relaxed": 0.58}, "most": {"HSE06": 1.7, "DD-PBE0": 1.75, "HISS": 1.94, "HSE06, relaxed": 1.7}, "note": "In r²SCAN the defect would probably ionise first at 2 of them, and the hop is shallow at 8 of them, where a larger cell would probably lower its barrier."}, "log10 of the rate per second of the lowest hop found at charge −1 (from H on metal to a hydroxyl), at 100 °C": {"sites": 10, "mean": {"HSE06": -2.5, "DD-PBE0": -3.1, "HISS": -5.2, "HSE06, relaxed": -2.4}, "standard_deviation": {"HSE06": 4.5, "DD-PBE0": 4.6, "HISS": 5.0, "HSE06, relaxed": 4.5}}, "log10 of the rate per second of the lowest hop found at charge −1 (from H on metal to a hydroxyl), at 250 °C": {"sites": 10, "mean": {"HSE06": 2.0, "DD-PBE0": 1.6, "HISS": 0.1, "HSE06, relaxed": 2.1}, "standard_deviation": {"HSE06": 3.2, "DD-PBE0": 3.3, "HISS": 3.6, "HSE06, relaxed": 3.1}}, "log10 of the rate per second of the lowest hop found at charge −1 (from H on metal to a hydroxyl), at 400 °C": {"sites": 10, "mean": {"HSE06": 4.6, "DD-PBE0": 4.3, "HISS": 3.1, "HSE06, relaxed": 4.7}, "standard_deviation": {"HSE06": 2.4, "DD-PBE0": 2.5, "HISS": 2.8, "HSE06, relaxed": 2.4}}}